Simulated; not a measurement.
{"title": "On CaF₂(111), one Ca atom takes 2 PMe₃", "sort": "ligand addition", "process": "A model of a step in thermal atomic layer etching. Materials and reagents are varied systematically, so this pair needn't be a known or workable etch.", "surface": "CaF₂(111). The reacting atom is one of the top Ca atoms, chosen for its low coordination. It starts with 7 F as neighbours, of which no F is terminal.", "notation": "Each energy is that of its equation's right side less the left, so it's negative where energy is released. What isn't in square brackets is a gas. PMe₃ is trimethylphosphine.", "series": [{"series": "On fluorides and fluorinated surfaces, a metal atom takes 2 PMe₃", "what_changes": "the surface", "here": "CaF₂(111)"}, {"series": "On the (111) face of a fluorite difluoride, a metal atom takes 2 PMe₃", "what_changes": "the compound", "here": "CaF₂"}, {"series": "On CaF₂(111), one Ca atom takes 2 of a neutral base", "what_changes": "the ligand", "here": "PMe₃"}, {"series": "On CaF₂(111), one Ca atom takes one PMe₃ after another", "what_changes": "their number", "here": 2}], "method": {"slab": "The slab was cut from the crystal, at r²SCAN+rVV10's lattice, as a stoichiometric and nonpolar one whose ending the learned potential PET-MAD chose. Both its sides were relaxed in r²SCAN+rVV10 before its lowest atoms were held. For this record DFT relaxed all but the 24 held atoms of the slab's 108 (Ca₃₆F₇₂), in a periodic cell of 13.27 by 13.27 Å at 60° (1.52 nm²) that is 27.5 Å high.", "dft": "Plane-wave PAW DFT in our DFT code, with a cutoff of 570 eV (around which the plane waves fade out), the Γ point alone, Gaussian smearing of 0.02 eV and a dipole correction. Each gas is one molecule in a box, at the same cutoff. Structures were converged on r²SCAN+rVV10's own forces, to 0.03 eV/Å unless a doubt says otherwise, by our optimiser, in which a learned potential only chooses the next point. Each energy is then a single point with a search for lower electronic states, magnetic ones included. The values in HSE06-D3(BJ), rev-vdW-DF2, RPBE and ωB97M-V are such single points on r²SCAN+rVV10's structures, and not those methods' own minima or saddles. RPBE has no dispersion term, so can put a state that dispersion binds, as it does a large adsorbed molecule, far too high.", "search": "Each changed surface was searched with the potential PET-MAD-S 1.6, learned from r²SCAN without spin, with D3(BJ) added, in 144 to 480 relaxations from random starts, short hot dynamics, ligands placed anew and hops of anions. Only forms in which every ligand is whole and bonded to the reacting atom, and no other metal atom has moved by over 1.6 Å, were counted. Those counts include a deeper search, from new starts and with more moves of anions, for the surface without its Ca atom and 2 F. The vacancy was also searched without the limit on moves, which gained 0.1 eV at most. Molecules' shapes and spins were searched with the learned potential OrbMol-v2. DFT relaxed the lowest one or few of each, and its own lowest is given. A lower form may exist.", "crystal": "The bulk crystal is CaF₂ in the space group Fm-3m, relaxed in r²SCAN+rVV10, with a 7×7×7 mesh of k-points."}, "known_errors": ["This sort of step hasn't been checked against measurements on surfaces.", "A search with twice the effort and another seed led DFT to a form of one of the changed surfaces over 0.1 eV lower in 11 of 46 repeated cases (by up to 1.33 eV). Those repeats were made without any deeper search. On halides, slabs with 1.5 to 2.1 times the atoms changed 12 cases' energies by 0.076 eV on average (2.1% of their mean size), and by at most 0.22. VASP, on the same structures and where it found the same total moments, changed 26 cases' energies by 0.035 eV on average (1.3% of their mean size), and by at most 0.18. A finer k-mesh changed 24 cases' energies by 0.007 eV on average (0.2% of their mean size), and by at most 0.08.", "With two or more ligands on the atom, one search alone can miss a far lower form. ", "Molecules and crystals passed our check of the changes between like cases, against measured or tabulated enthalpies, which include the vibrations that these energies lack. r²SCAN+rVV10's mean errors, with their shares of the enthalpies' mean size, were 0.17 eV (5%) for 19 sublimations of halides, 0.10 eV (9%) for 13 gaseous dimers and adducts, 0.31 eV (33%) for 9 gas reactions that each exchange two to four F for Cl (half of it from InF₃ alone) and 0.33 eV (35%) for 4 reactions that form gaseous acetylacetonates. In the first two groups its values mostly lie above the enthalpies. On r²SCAN+rVV10's structures the four shares were 4, 8, 50 and 52% in HSE06-D3(BJ); 11, 10, 39 and 46% in rev-vdW-DF2; 43, 42, 41 and 53% in RPBE; 4, 5, 35 and 24% in ωB97M-V.", "Energies are electronic ones, extrapolated to no smearing, with no zero-point, thermal or entropy terms and no spin–orbit coupling. They hold for this slab and coverage, and the slab's size wasn't varied for this case.", "These are differences between minima. No barrier was calculated, nor any decomposition of the ligands, and each gas is the one written molecule, though some would condense or form larger ones."], "values": [{"quantity": "energy for the atom to leave as its plain halide", "definition": "[the starting surface] → [the surface without its Ca atom and 2 F] + CaF₂", "eV": {"r²SCAN+rVV10": 6.55, "HSE06-D3(BJ)": 6.46, "rev-vdW-DF2": 5.92, "RPBE": 4.75, "ωB97M-V": 6.66}, "agreement": "The 4 methods with dispersion agree on the sign, and span 0.74 eV, or 11% of r²SCAN+rVV10's value. RPBE, without dispersion, has the same sign as r²SCAN+rVV10."}, {"quantity": "energy of the whole removal from this site", "definition": "[the starting surface] + 2 PMe₃ → [the surface without its Ca atom and 2 F] + CaF₂(PMe₃)₂", "eV": {"r²SCAN+rVV10": 4.88, "HSE06-D3(BJ)": 4.76, "rev-vdW-DF2": 4.43, "RPBE": 3.64, "ωB97M-V": 5.07}, "agreement": "The 4 methods with dispersion agree on the sign, and span 0.64 eV, or 13% of r²SCAN+rVV10's value. RPBE, without dispersion, has the same sign as r²SCAN+rVV10."}, {"quantity": "energy of the whole removal from the bulk crystal", "definition": "[one Ca atom's share of the bulk crystal] + 2 PMe₃ → CaF₂(PMe₃)₂", "eV": {"r²SCAN+rVV10": 2.95, "HSE06-D3(BJ)": 2.88, "rev-vdW-DF2": 2.63, "RPBE": 2.08, "ωB97M-V": 3.01}, "agreement": "The 4 methods with dispersion agree on the sign, and span 0.38 eV, or 13% of r²SCAN+rVV10's value. RPBE, without dispersion, has the same sign as r²SCAN+rVV10."}], "notes": ["In 144 relaxations, from the site as it was prepared, the potential found no minimum for the Ca atom with 2 PMe₃ on it, or for a state on the way to it. Most often a ligand was no longer bonded to the reacting atom. So the values that need it aren't given."], "states": {"about": "All of these are r²SCAN+rVV10's, unless a key names another method. An atom's number is its place in the cell, and a bonded neighbour is any atom within about 1.3 times the sum of the covalent radii. A slab's gap and edges are those of the whole thin slab at its k-points, surface states and underside included, so they aren't the material's own. Where a molecule has no bound empty level, its LUMO is a state of its box. The dipole is the whole cell's, and is positive where its positive end is on top. Numbers differ from state to state. Positions are those of the reacting atom, its ligands and their bonded neighbours, or of the atoms around a vacancy, with the vacuum along +z.", "each": [{"state": "the starting surface", "formula": "Ca₃₆F₇₂", "bonded_neighbours_Å": {"Ca16": "F64 2.33, F96 2.35, F65 2.35, F86 2.35, F84 2.35, F67 2.35, F87 2.35"}, "bonds_that_tie_it_to_the_surface_Å": {"Ca16": [2.33, 2.35, 2.35, 2.35, 2.35, 2.35, 2.35]}, "bader_charges_e": {"Ca16": 1.7}, "gap_eV": {"r²SCAN+rVV10": 7.54, "HSE06-D3(BJ)": 8.63}, "band_edges_from_the_vacuum_eV": {"r²SCAN+rVV10": {"highest_filled": -8.5, "lowest_empty": -0.96}, "HSE06-D3(BJ)": {"highest_filled": -9.56, "lowest_empty": -0.93}}, "dipole_e_Å": 0.03, "positions_Å": "Ca16 9.95 9.58 13.05; F64 9.95 9.58 10.71; F65 7.74 9.58 12.25; F67 11.06 7.66 12.26; F84 11.06 11.49 12.26; F86 8.85 7.66 13.84; F87 12.16 9.58 13.84; F96 8.85 11.49 13.85"}, {"state": "the surface with 1 PMe₃ on its Ca atom", "formula": "Ca₃₆PC₃H₉F₇₂", "other_starts_relaxed_by_dft_lie_higher_by_eV": [0.0, 0.15, 0.15], "bonded_neighbours_Å": {"Ca16": "F65 2.36, F84 2.36, F67 2.36, F64 2.40, F96 2.41, F86 2.42, F87 2.42, P109 2.99"}, "bonds_that_tie_it_to_the_surface_Å": {"Ca16": [2.36, 2.36, 2.36, 2.4, 2.41, 2.42, 2.42]}, "ligands'_bonds_to_metal_atoms_Å": ["PMe₃: P109–Ca16 2.99"], "rise_from_its_starting_place_Å": 0.08, "bader_charges_e": {"Ca16": 1.68, "P109": 1.65, "sum over the ligands": 0.06}, "gap_eV": {"r²SCAN+rVV10": 4.94, "HSE06-D3(BJ)": 5.45}, "dipole_e_Å": 0.37}, {"state": "PMe₃", "formula": "PC₃H₉", "bader_charges_e": {"P1": 1.6}}, {"state": "the surface without its Ca atom and 2 F", "formula": "Ca₃₅F₇₀", "other_starts_relaxed_by_dft_lie_higher_by_eV": [0.26, 0.45], "bonded_neighbours_Å": {"F64": "Ca30 2.25, Ca35 2.25, Ca14 2.38", "F63": "Ca14 2.24, Ca31 2.25, Ca15 2.25", "F66": "Ca21 2.21, Ca23 2.29, Ca15 2.33", "F83": "Ca32 2.21, Ca33 2.29, Ca31 2.33", "F93": "Ca33 2.21, Ca23 2.21", "Ca23": "F93 2.21, F66 2.29, F84 2.37, F37 2.38, F44 2.39, F48 2.43, F86 2.49", "Ca33": "F93 2.21, F83 2.29, F85 2.37, F72 2.38, F44 2.39, F70 2.43, F92 2.49", "Ca35": "F71 2.22, F64 2.25, F74 2.26, F87 2.30, F78 2.31, F90 2.33"}, "gap_eV": {"r²SCAN+rVV10": 6.36, "HSE06-D3(BJ)": 7.39}, "dipole_e_Å": 0.2, "positions_Å": "Ca23 -0.04 7.70 13.10; Ca33 -0.04 11.45 13.10; Ca35 6.43 11.42 12.96; F63 9.95 9.58 10.56; F64 7.56 9.57 12.35; F66 -2.18 7.48 12.32; F83 -2.18 11.68 12.31; F93 -0.58 9.58 14.14"}, {"state": "CaF₂(PMe₃)₂", "formula": "CaP₂C₆H₁₈F₂", "other_starts_relaxed_by_dft_lie_higher_by_eV": [0.02], "bonded_neighbours_Å": {"Ca1": "F2 2.04, F3 2.04, P4 2.98, P17 2.98"}, "bader_charges_e": {"Ca1": 1.59, "F2": -0.84, "F3": -0.84, "P4": 1.59, "P17": 1.58}, "homo_lumo_gap_eV": {"r²SCAN+rVV10": 5.38, "HSE06-D3(BJ)": 5.83}, "positions_Å": "Ca1 8.21 10.78 10.56; F2 9.48 9.30 11.15; F3 6.76 11.96 11.39; P4 8.67 13.57 9.60; C5 7.05 14.02 8.89; C6 8.68 14.57 11.13; C7 9.84 14.49 8.53; H8 6.28 13.62 9.55; H9 6.93 13.58 7.90; H10 6.94 15.11 8.81; H11 8.47 15.62 10.92; H12 9.64 14.49 11.63; H13 7.91 14.16 11.79; H14 9.57 15.55 8.47; H15 9.83 14.07 7.53; H16 10.85 14.40 8.93; P17 8.21 8.72 8.40; C18 7.43 8.41 6.77; C19 7.92 7.15 9.28; C20 9.99 8.59 8.01; H21 6.35 8.34 6.89; H22 7.80 7.49 6.33; H23 7.65 9.24 6.10; H24 6.86 7.02 9.49; H25 8.27 6.30 8.69; H26 8.47 7.19 10.22; H27 10.31 9.42 7.39; H28 10.53 8.62 8.96; H29 10.21 7.65 7.49"}, {"state": "CaF₂", "formula": "CaF₂", "bonded_neighbours_Å": {"Ca1": "F3 1.98, F2 1.98"}, "bader_charges_e": {"Ca1": 1.65, "F3": -0.82}}]}, "run_times": ["r²SCAN+rVV10 relaxation in our DFT code, with the learned potential PET-MAD choosing the steps, 11 runs (105 to 121 atoms): 29 to 198 s each on 16 vCPUs (AMD EPYC, Intel Xeon).", "r²SCAN+rVV10 single point in our DFT code, with a search for lower electronic states, 11 runs (105 to 121 atoms): 48 to 229 s each on 16 vCPUs (AMD EPYC, Intel Xeon).", "search for low forms with the learned potential PET-MAD and D3(BJ), 6 runs (105 to 121 atoms): 1,097 to 3,940 s each on 16 vCPUs (AMD EPYC, Intel Xeon).", "search for low forms with the learned potential PET-MAD and D3(BJ) (108 atoms): 2,636 s on 32 vCPUs (AMD EPYC).", "rev-vdW-DF2 single point in our DFT code, with a search for lower electronic states, 4 runs (105 to 121 atoms): 33 to 105 s each on 16 vCPUs (AMD EPYC, Intel Xeon).", "RPBE single point in our DFT code, with a search for lower electronic states, 4 runs (105 to 121 atoms): 28 to 129 s each on 16 vCPUs (AMD EPYC, Intel Xeon).", "HSE06-D3(BJ) single point in our DFT code, with a search for lower electronic states, 2 runs (108 to 121 atoms): 13 to 16 s each on one H100.", "ωB97M-V single point in our DFT code, with a search for lower electronic states, 3 runs (105 to 108 atoms): 31 to 35 s each on one H200.", "ωB97M-V single point in our DFT code, with a search for lower electronic states (121 atoms): 42 s on one H100.", "search for a molecule's low forms with the learned potential OrbMol-v2, 3 runs (3 to 29 atoms): 8 to 130 s each on 8 vCPUs (AMD EPYC).", "r²SCAN+rVV10 relaxation of a molecule in our DFT code, with the learned potential OrbMol-v2 choosing the steps, 4 runs (3 to 29 atoms): 17 to 240 s each on 16 vCPUs (AMD EPYC, Intel Xeon).", "r²SCAN+rVV10 single point of a molecule in our DFT code, with a search for lower electronic states, 2 runs (3 to 13 atoms): 32 to 38 s each on 8 vCPUs (AMD EPYC).", "rev-vdW-DF2 single point of a molecule in our DFT code, with a search for lower electronic states, 2 runs (3 to 13 atoms): 20 to 22 s each on 8 vCPUs (AMD EPYC).", "RPBE single point of a molecule in our DFT code, with a search for lower electronic states, 2 runs (3 to 13 atoms): 10 to 13 s each on 8 vCPUs (AMD EPYC).", "HSE06-D3(BJ) single point of a molecule in our DFT code, with a search for lower electronic states, 2 runs (3 to 13 atoms): 27 to 32 s each on 8 vCPUs (AMD EPYC).", "ωB97M-V single point of a molecule in our DFT code, with a search for lower electronic states, 2 runs (3 to 13 atoms): 57 to 83 s each on 8 vCPUs (AMD EPYC).", "HSE06-D3(BJ) single point in our DFT code, with a search for lower electronic states, 2 runs (105 atoms): 15 to 19 s each on one H200.", "r²SCAN+rVV10 single point of a molecule in our DFT code, with a search for lower electronic states, 2 runs (29 atoms): 94 to 170 s each on 16 vCPUs (Intel Xeon).", "rev-vdW-DF2 single point of a molecule in our DFT code, with a search for lower electronic states (29 atoms): 40 s on 16 vCPUs (AMD EPYC).", "RPBE single point of a molecule in our DFT code, with a search for lower electronic states (29 atoms): 32 s on 16 vCPUs (Intel Xeon).", "HSE06-D3(BJ) single point of a molecule in our DFT code, with a search for lower electronic states (29 atoms): 15 s on one H100.", "ωB97M-V single point of a molecule in our DFT code, with a search for lower electronic states (29 atoms): 25 s on one H100.", "r²SCAN+rVV10 single point of the bulk crystal in our DFT code, with a search for lower electronic states (3 atoms): 4 s on 16 vCPUs (AMD EPYC).", "rev-vdW-DF2 single point of the bulk crystal in our DFT code, with a search for lower electronic states (3 atoms): 3 s on 16 vCPUs (AMD EPYC).", "RPBE single point of the bulk crystal in our DFT code, with a search for lower electronic states (3 atoms): 4 s on 16 vCPUs (AMD EPYC).", "HSE06-D3(BJ) single point of the bulk crystal in our DFT code, with a search for lower electronic states (3 atoms): 34 s on 16 vCPUs (AMD EPYC).", "ωB97M-V single point of the bulk crystal in our DFT code, with a search for lower electronic states (3 atoms): 17 s on one H200."]}